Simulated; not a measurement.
{"formula": "HfTiF6", "space_group": "R-3m", "property": "lattice thermal conductivity", "of": {"temperature_K": 300}, "method": {"name": "the phonons' Boltzmann equation with three-phonon, four-phonon and isotope scattering but none by spins, and wave-like tunnelling between branches, on forces from r²SCAN+U", "program": "The DFT code, phono3py 4.13 and FourPhonon 1.3, with our own scripts for the force constants", "known_error": "In our tests near 300 K, some in PBEsol, crystals that were too anharmonic for this method or had imaginary modes came out at 0.3 to 4 times the measured value."}, "notes": ["Those differ slightly, which adds to the error of any difference between the runs, and can by itself fail a check.", "Hf and Ti are ordered here on sites with like surroundings, over which a real sample may mix them at random. The conductivity is the ordered model's. Scattering by disorder is left out, so the disordered alloy's may be several times lower, above all where it mixes unlike masses.", "Wavevectors q are in the reciprocal axes of the conventional cell.", "The values leave out spin–orbit coupling.", "The remaining notes are on the crystal's structure and ground state.", "In our tests on five chlorides and bromides, the gap in r²SCAN with a U was up to 1.5 eV too narrow. We have tested no fluoride, whose gap may be several eV too narrow.", "r²SCAN+U can choose the wrong magnetic order, or give one to a crystal that really has none.", "With a U, an order of the d orbitals can distort a crystal far more than it really does."], "caution": "Some of these results are doubtful; see the notes after them.", "structure": {"cell": {"a": 5.86, "c": 14.165}, "sites": [["Hf", "3a", 0, 0, 0], ["Ti", "3b", 0, 0, 0.5], ["F", "18h", 0.1611, 0.8389, 0.0815]], "relaxed_in": "r²SCAN+U (U = 1.4 eV on Ti)", "starting_structure": "a calculated one from the Materials Cloud three-dimensional crystals database, as copied in the data set Massive Atomic Diversity"}, "values": {}, "ground_state": {"method": "r²SCAN+U", "program": "dft", "energy_above_hull_meV_per_atom": 33, "magnetic_order": "antiferromagnetic"}, "notes_on_the_results": {"notes": ["The conductivity isn't settled, since at 300 K the calculated widths of its phonons are on average 10.6% of their frequencies, and we trust this perturbation theory only up to 8%. Without four-phonon scattering, whose calculated rates are unsure once they are so high, the mean width would be 5.6%. The fitted force constants give no imaginary phonon.", "The solution itself came to 1.51 W/(m K), as a mean over directions. That and the figures below may be far off, and count as no values. In our tests, crystals that were too anharmonic mostly came out at 0.4 to 0.9 times their measured conductivities, but CuI at 4 times. The force constants were fitted to the forces in 54 randomly displaced supercells, with Born charges found by perturbation theory with PBEsol+U, on the crystal as relaxed in that, with a U of 4 eV on Ti.", "By direction, the solution came to 1.48 W/(m K) in the plane of a and b, and 1.58 along c.", "The forces are those of the antiferromagnetic state that was calculated, at 0 K. Its spins or orbitals then have less symmetry than the crystal, so the fit averages the force constants over their domains, and misses the harmonic forces by 10.0%. Heat that the spins carry is left out, and so is their scattering of phonons. That scattering would lower the lattice's part, above all where the spins are disordered. In our test at 300 K, MnF₂, MnO and MnTe, and NiO and Fe₂O₃ with a U, came out at 0.7 to 1.4 times their measured conductivities, but Cr₂O₃ at 3.4 times.", "The heat capacity is 2.01 MJ/(m³ K). In displacements as large as classical thermal motion's, the cubic forces are 21% of the harmonic ones. The strongest bonds set that figure, which says little of a loosely held atom. Over all the modes, most of which carry little heat, the phonons' widths are on average 10.6% of their frequencies, and would be 5.6% without four-phonon scattering. Four-phonon collisions make 36% of the scattering of those that carry the heat.", "Half of the heat is carried by phonons below 66 cm⁻¹, and nine tenths below 253, in a spectrum that reaches 644 and whose widest gap runs from 331 to 469. Half is carried by free paths of over 2.4 nm, in modes that hold 5.8% of the heat capacity. Half is carried by phonons that are faster than 3.0 km/s, and half by those that live longer than 0.56 ps. These medians follow whichever modes still carry the heat, so more scattering can raise them.", "By frequency, in steps of 50 cm⁻¹ from zero, the shares of the heat are 28, 50, 4, 3, 5, 5 and 2%, with 3% above 350. By branch, counted from the lowest at each wavevector, the first 6 carry 23, 18, 21, 7, 4 and 7%, and the other 18 together 21%.", "These are the 8 modes with the largest shares of the heat on this mesh of 1,215 wavevectors, each with its number of equivalent wavevectors, its frequency, speed and lifetime, and their joint share: branch 6 at q = (1/9, 0, 0), ×6, 41 cm⁻¹, 6.3 km/s, 1.00 ps, 1.3%; branch 1 at q = (2/9, 1/9, 0), ×12, 35 cm⁻¹, 3.9 km/s, 2.3 ps, 1.0%; branch 2 at q = (0, 1/9, 1/5), ×6, 14 cm⁻¹, 1.7 km/s, 14 ps, 0.9%; branch 3 at q = (1/9, 2/9, 2/5), ×12, 52 cm⁻¹, 4.9 km/s, 1.0 ps, 0.8%; branch 3 at q = (1/9, 1/9, 2/5), ×12, 43 cm⁻¹, 5.3 km/s, 0.80 ps, 0.8%; branch 2 at q = (1/9, 2/9, 3/5), ×12, 43 cm⁻¹, 3.6 km/s, 2.1 ps, 0.8%; branch 3 at q = (1/9, 0, 0), ×6, 24 cm⁻¹, 4.6 km/s, 1.3 ps, 0.7%; branch 1 at q = (1/9, 1/3, 1/5), ×12, 45 cm⁻¹, 3.4 km/s, 2.2 ps, 0.7%. The modes nearest Γ also stand for the longer waves that the mesh misses, so their shares, and those of the lowest frequencies, depend on the mesh. The four-phonon rates are sampled at random, so the lifetime and share of a mode that is scattered mostly that way can be far off.", "It would be 96% higher without four-phonon scattering, the same with one isotope of each element, and 10% lower by relaxation times, which treat every collision as resisting the flow. The rise without four-phonon scattering is more than those collisions' share suggests, partly since it rests on modes with little other scattering, which are sampled coarsely. Tunnelling between modes gives 25% of it, or 0.38 W/(m K), which is left out of the shares of the heat above. In grains of 100 nm, whose walls scatter every phonon, it is 1.48 W/(m K), or 98% as much. Of the heat in those grains, tunnelling aside, half is carried below 67 cm⁻¹ and nine tenths below 260, and the lowest three branches carry 60%. With the bulk crystal's tunnelling, the conductivity within such a grain is 1.45 W/(m K) along a, 1.45 along b and 1.54 along c. Tunnelling isn't calculated again for the mean values without four-phonon scattering, with one isotope of each element and in grains, but is held at 0.38 W/(m K).", "By the fitted force constants, the lowest optical mode at Γ is 5 cm⁻¹, with 100% of its kinetic energy on F; and the lowest mode of the waves that double the cell, at q = (0, 1/2, 1), is 24 cm⁻¹, with 100% of its kinetic energy on F. Under 40 cm⁻¹ the fit can be off by tens of cm⁻¹, and can hide a weak instability.", "At 300 K its phonons are strongly damped. Heat then also shifts their frequencies, which is left out, and can change the value by a third or more.", "In its harmonic spectrum, by frozen waves, a mode at Γ or on the zone's boundary is too soft, beside the calculation's noise, to be sure of its frequency or that it's real.", "The remaining notes are on the crystal's structure and ground state.", "The crystal's structure is within 0.1 Å of space group Fm-3m.", "The crystal's relaxation began in space group Fm-3m with 8 atoms in the primitive cell, and didn't keep that symmetry."]}, "run_times": {"this_property": ["Drawing of randomly displaced supercells: 2 s on 4 vCPUs (AMD EPYC).", "r²SCAN+U single point, 55 runs (spin-polarised): from 49 s (48 atoms, 2×2×2 k-mesh) to 12 min (80 atoms, 6 k-points) on 16 vCPUs (AMD EPYC), summing to 3.1 h.", "r²SCAN+U single point (64 atoms, 6 k-points, spin-polarised): 7.2 min on 16 vCPUs (AMD EPYC).", "r²SCAN+U single point, 2 runs (80 atoms, spin-polarised): 29 min (6 k-points) and 53 min (2×2×2 k-mesh) on 32 vCPUs (Intel Xeon).", "r²SCAN+U single point, with its SCF unconverged, 2 runs (80 atoms, spin-polarised): 21 min (6 k-points) and 22 min (2×2×2 k-mesh) on 16 vCPUs (AMD EPYC).", "PBEsol+U single point, 4 runs (16 atoms, spin-polarised): from 10 s (24 k-points, light settings) to 20 s (32 k-points) on 4 vCPUs (AMD EPYC), summing to 61 s.", "PBEsol+U search for the lowest filling of the orbitals, 2 runs (16 atoms, 15 k-points, spin-polarised, light settings): 8 s to 1.9 min each on 4 vCPUs (AMD EPYC).", "PBEsol+U relaxation, 2 runs (16 atoms, spin-polarised): 15 s (160 k-points, 2 steps) and 17 s (32 k-points, 7 steps) on 16 vCPUs (AMD EPYC).", "PBEsol+U single point with band energies, 2 runs (16 atoms, 160 k-points, spin-polarised): 16 s (bands at 39 k-points) and 22 s (bands at 77 k-points) on 16 vCPUs (AMD EPYC).", "PBEsol+U DFPT permittivity and Born charges with their ground state (16 atoms, 32 k-points, spin-polarised): 84 s on 16 vCPUs (AMD EPYC).", "phono3py and FourPhonon, phonon Boltzmann transport with three-phonon scattering and randomly sampled four-phonon processes, after a fit of force constants to given forces (8 atoms, 1,215 three-phonon q-points): 3.9 min on 16 vCPUs (AMD EPYC).", "Together these used 109 vCPU-hours."]}}